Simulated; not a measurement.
{"formula": "MgB", "space_group": "Fmmm", "property": "orbital make-up of the electronic states", "method": {"name": "r²SCAN, with Löwdin's projections of the states", "program": "our DFT code", "known_error": "In our tests on 61 crystals, our DFT code and VASP agreed within 0.05 eV on a centre and 1 point on a share nine times in ten, but another choice of orbitals often changes a share by 10 to 60% of itself, and typically moves a centre by 0.1 eV, or by 0.3 for an early metal's d and 0.7 for a metal's p."}, "notes": ["Our DFT code projects the states on free atoms' orbitals, made orthogonal by Löwdin's method, and our own script averages over energy, so counts and shares are approximate.", "A shell's centre is the mean energy of the middle 80% of its filled states, over all its element's atoms, and its marks are the means around their 10% and 90% points. Its count includes its share of the bonds, so a formally empty shell has one too.", "Energies are from the Fermi level, and states are counted down to −17 eV. A shell may have gaps between its marks, so its centre is a mean and needn't be a level. Weight in a distant band can pull a mark far out, and the centre too.", "Densities of states are of both spins, and are converged to about 5%, except beside narrow peaks and in dips. Those at the Fermi level are averaged over about 0.1 eV, so beside a steep edge they take in its tail."], "caution": "Some of these results are doubtful; see the notes after them.", "values": {"filled_shells": {"B 2p": {"electrons_per_atom": 3.0, "centre_eV": -4.15, "lower_mark_eV": -8.8, "upper_mark_eV": -1.0}}, "states_at_the_fermi_level_per_eV_per_atom": 0.2, "mean_states_per_eV_per_atom_in_ranges_from_the_fermi_level": {"−1.5 to 0 eV": 0.27, "−0.3 to 0 eV": 0.21, "0 to 0.3 eV": 0.17, "0 to 1.5 eV": 0.18}, "shares_at_the_fermi_level_percent": {"B 2p": 53, "the rest": 47}, "states_at_the_fermi_level_per_eV_per_atom_of_its_element": {"B 2p": 0.22}}, "structure": {"cell": {"a": 3.131, "b": 5.397, "c": 12.017}, "sites": [["Mg", "8i", 0, 0, 0.1377], ["B", "8h", 0, 0.3326, 0]], "relaxed_in": "r²SCAN", "starting_structure": "a calculated one from the Alexandria database"}, "ground_state": {"method": "r²SCAN", "program": "our DFT code", "energy_above_hull_meV_per_atom": 18, "magnetic_order": "none"}, "notes_on_the_results": {"notes": ["Within 1.5 eV of the Fermi level the density of states, per eV and atom and averaged over about 0.1 eV, is highest (0.37) at −0.85 eV. Within 1.5 eV of the Fermi level it is lowest (0.14) at +0.40 eV.", "The rest of the states lies in shells that aren't named, such as most elements' outer s, or in no orbital, as between the atoms. At the Fermi level it is so large that the named shells are a poor description. Most metals' empty p shells aren't projected on, so their neighbours' counts and shares take in part of that weight.", "The remaining notes are on the crystal's structure and ground state.", "Another structure of this formula, one from Alexandria in space group R-3m, lies 7 meV per atom below the crystal."]}, "run_times": {"this_property": ["Our DFT code, r²SCAN single point with density of states (4 atoms, 13×13×13 k-mesh, 25×25×25 k-mesh for the density of states): 11 s on 16 vCPUs (AMD EPYC)."]}}